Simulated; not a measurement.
{"formula": "La2TiO5", "space_group": "Pnma", "property": "point defect", "of": {"defect": "Mg on La's site", "site": ["La", "4c", 0.096, 0.25, 0.2157]}, "method": {"name": "r²SCAN supercell at one k-point, searched from several starting structures in PBEsol, relaxed in VASP, given its energies by single points in our DFT code, corrected for its size, and set against HSE06's band edges", "program": "VASP 6.6.1 for the supercells' structures, with our DFT code for their energies, our DFT code for the band edges and the permittivity, and pydefect 0.10.1 for the correction", "known_error": "Twenty-four acceptors' levels were 0.26 eV from measured ones on average, and mostly too deep; formation energies were 0.5 eV off for Schottky and Frenkel pairs, nearly all in halides, and a like calculation of neutral oxygen vacancies was 0.8 eV off. All those tests but the oxygen vacancies' had VASP's energies for the supercells, and not our DFT code's. The cells weren't relaxed again in our DFT code, which would usually change the energies only slightly. A capture's relaxation and emission peak are more sensitive to that."}, "notes": ["The remaining notes are on the crystal's structure and ground state.", "In a wide-gap oxide of Ti, V, Nb, Ta, Mo or W, the gap in r²SCAN is typically 0 to 15% below the measured edge of absorption, by our tests."], "caution": "Some of these results are doubtful; see the notes after them.", "values": {"host_band_gap_eV": 5.12, "stable_charges": null, "transition_levels": [{"charges": "+2/0", "above_valence_band_eV": null, "below_conduction_band_eV": null}, {"charges": "0/-1", "above_valence_band_eV": null, "below_conduction_band_eV": null}], "formation_energy_with_fermi_level_at_valence_band_top_eV": {"+2": null, "+1": null, "0": 2.94, "-1": 4.11}, "formation_energy_with_fermi_level_in_mid_gap_eV": 1.55, "growth_for_these_energies": {"favours_the_defect": "most", "chemical_potentials_from_elements_at_0_K_eV": {"Mg": -5.14, "La": -7.76}, "in_equilibrium_with": ["O₂ gas at 1000 K and 1 bar", "solid La₂Ti₂O₇ from the Materials Project", "solid La₂MgTiO₆ from the Materials Project"]}, "unpaired_electrons": {"+2": null, "0": 1, "-1": 0}, "capture_of_a_carrier": {"charge_before": 0, "captures": "electron", "zero_phonon_line_eV": 3.95, "relaxation_energy_eV": null, "mean_phonon_energy_meV": null, "huang_rhys_factor": null, "classical_barrier_to_nonradiative_capture_eV": null, "emission_peak_if_radiative_eV": null, "emission_width_at_300_K_eV": null}}, "structure": {"cell": {"a": 11.038, "b": 3.929, "c": 11.431}, "sites": [["La", "4c", 0.096, 0.25, 0.2157], ["La", "4c", 0.1364, 0.25, 0.5608], ["Ti", "4c", 0.1935, 0.25, 0.8722], ["O", "4c", 0.0385, 0.25, 0.8299], ["O", "4c", 0.2264, 0.25, 0.0337], ["O", "4c", 0.2618, 0.25, 0.3758], ["O", "4c", 0.2811, 0.25, 0.7298], ["O", "4c", 0.4915, 0.25, 0.102]], "relaxed_in": "r²SCAN", "starting_structure": "a measured one from the Crystallography Open Database"}, "ground_state": {"method": "r²SCAN", "program": "our DFT code", "energy_above_hull_meV_per_atom": 0, "magnetic_order": "none"}, "notes_on_the_results": {"notes": ["Charges from +3 to −1 were calculated, in a supercell of 96 atoms whose images lie 11.0 Å apart. There, at one mean-value k-point, away from Γ, VASP relaxed 16 defect structures with PBEsol, and then, with r²SCAN, the best at each charge that the defect held. A relaxation stops, often at its first step in the second functional, once it is predicted to gain under 4 meV more in the first or 8 meV in the second, and that gain is counted. One that runs out of steps may have up to 50 meV left. The size correction (after Kumagai and Oba) uses a static permittivity of 15 to 72 by axis. Of two sites it is on the one that is lowest at a charge of −1, by 0.35 eV in PBEsol. Its other charges were started only there, and on another site its levels may differ.", "Aligned by the mean electrostatic potential, HSE06's valence-band top lies 0.69 eV below r²SCAN's, and its conduction-band bottom 0.60 eV above r²SCAN's, whose gap is 3.84 eV with the supercell's settings. Unless it is said below, a deep level stays put while those edges move, so its depth changes by that edge's shift.", "The formation energies and levels are from single points in our DFT code with r²SCAN, at the same k-point, on the structures that VASP relaxed: the perfect cell's and the defect's at charges of +2, +1, 0 and −1. The elements' energies are our DFT code's too, as the chemical potentials are. The structures, the spins, the orbitals that decide which states count and the relaxation that follows a capture are VASP's. So are r²SCAN's own gap and band edges above, and the energy by which the perfect crystal traps a carrier, which therefore compares only roughly with the energies here.", "At a charge of −1, it has 4 O at 2.02 to 2.21 Å, where La had 7 O at 2.38 to 2.59 Å (of which 3 O are now 2.84 to 2.91 Å away), and lies 0.6 Å off the site. At a charge of 0, with one unpaired electron and 62% of the atoms' spin on one O, it has 5 O at 2.02 to 2.31 Å, where La had 7 O at 2.38 to 2.59 Å (of which 2 O are now 2.83 to 2.93 Å away), and lies 0.3 Å off the site. At a charge of +2, with one unpaired electron and 60% of the atoms' spin on one O, it has 5 O at 2.02 to 2.14 Å, where La had 7 O at 2.38 to 2.59 Å (of which 2 O are now 2.72 to 3.14 Å away), and lies 0.6 Å off the site, and one O atom has moved 1.6 Å off its site, and two O have formed a bond of 1.47 Å.", "At a charge of 0 the defect can capture an electron from the conduction-band bottom, which frees 3.95 eV. The energy that the atoms then give to phonons is too sensitive to the small forces that were left on the initial structure, so it isn't given, and nor is what follows from it. Any error in HSE06's gap passes into these energies. The electron is taken from its band's edge, though by this method it first traps itself in this crystal, by 0.76 eV, which would lower the zero-phonon line by as much.", "O₂ is taken as no richer than at 1000 K and 1 bar, and all else is at 0 K. With the Fermi level less than 1.01 eV below the conduction-band bottom its energy is below zero, so it would form until it had pushed the Fermi level back.", "By this method, the last hole at a charge of +2 is bound hardly more deeply, if at all, than one that traps itself in the perfect crystal, which gains 0.90 eV with its self-interaction avoided. So it may belong or pass to the host, and that charge may not be stable. Only the nearest neighbours are listed, so longer bonds may be left out. In such a compound of Ti, HSE06's gap may be too wide as well as too narrow, and the levels' depths err with it. The edges' error also passes into the formation energies of charged states, and of those with a shallow or localised carrier.", "With two or more holes, this defect may have a lower structure than the search found, since two O atoms can then bond, and not every pair was tried. So the values that this is likeliest to change aren't given, and the others are for the structures that were found."]}, "run_times": {"this_property": ["Our DFT code, r²SCAN single point, 6 runs: from 21 s (32 atoms, 20 k-points) to 6.1 min (96 atoms, 1 k-point, spin-polarised) on 4 vCPUs, summing to 15 min.", "Our DFT code, HSE06 single point with band energies (32 atoms, 12 k-points, bands at 2 k-points): 4.9 min on 16 vCPUs (AMD EPYC).", "Our DFT code, r²SCAN single point with band energies (32 atoms, 48 k-points, bands at 4 k-points): 12 s on 16 vCPUs (AMD EPYC).", "Our DFT code, r²SCAN DFPT Γ-point phonons, permittivity and Born charges with their ground state (32 atoms, 20 k-points, further k-points of its own for the field's response): 1.9 min on 16 vCPUs (AMD EPYC).", "pydefect, finite-size charge corrections, 18 runs: 2 to 5 s each on 4 vCPUs (AMD EPYC), summing to 69 s.", "Its runs, timed or not, include those on the perfect crystal, and any on an element, but not those behind its hull of competing phases."]}}